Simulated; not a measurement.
{"formula": "MnB2", "space_group": "P6/mmm", "property": "relaxed structure and formation energy", "method": {"name": "r²SCAN", "program": "dft", "known_error": "On magnetic metals in our tests, it missed measured formation enthalpies by 0.08 eV per atom and volumes by 2% on average."}, "notes": ["A learned potential took the relaxation's first steps, and DFT finished it. No distortion of lower symmetry was looked for, except any that an order of spins or orbitals brings, so the crystal may be unstable against one.", "The hull is built from a list of measured and predicted phases of these elements, in the same method. Most of those were relaxed by a learned potential and then loosely by DFT, which in a few left the potential's cell as it was.", "In our tests the cohesive energies of 22 transition metals missed by 0.4 eV per atom on average, and a compound carries its elements' errors in proportion.", "The states at the Fermi level are averaged over about 0.1 eV.", "The formation energy is relative to antiferromagnetic δ-Mn (lower in r²SCAN than its usual form) and α-rhombohedral B.", "r²SCAN can give a metal moments that are too large, or that the real one lacks, and can choose the wrong order."], "values": {"formation_energy_eV_per_atom": -0.336, "energy_above_hull_meV_per_atom": 3, "cohesive_energy_eV_per_atom": 5.54, "band_gap_eV": 0.0, "states_at_fermi_level_per_eV_per_atom": 0.08, "unenhanced_sommerfeld_coefficient_mJ_per_K2_per_mol_of_atoms": 0.18, "density_g_per_cm3": 5.38, "volume_Å3_per_atom": 7.87, "magnetic_order": "antiferromagnetic", "kind_of_order_is_decided_in_this_method": true, "net_moment_μB_per_formula_unit": 0.0, "dimensions_of_bonding": 3, "is_polar": false, "nearest_neighbours_Å": {"B–B": 1.73, "Mn–B": 2.3}, "neighbours": {"Mn": "12 B at 2.30 Å and 8 Mn (6 at 3.01 and 2 at 3.02 Å)", "B": "3 B at 1.73 Å and 6 Mn at 2.30 Å"}, "lowest_mixture_of_other_formulas": [{"formula": "MnB4", "space_group": "Pnnm", "share_of_atoms": 0.556, "formation_energy_eV_per_atom": -0.236, "structure_is_from": "the Materials Project"}, {"formula": "MnB", "space_group": "Pnma", "share_of_atoms": 0.444, "formation_energy_eV_per_atom": -0.468, "structure_is_from": "the Materials Project"}], "energy_above_that_mixture_meV_per_atom": 3}, "measured": ["Measured at an unlisted temperature: a = 3.007 Å and c = 3.037 Å (Acta Chemica Scandinavica, 1960; COD 9015638). The relaxed volume is 0.7% smaller.", "The measured enthalpy of formation is −0.219 eV per atom, at 298 K, by high-temperature solution calorimetry, taken here to be of the form with space group P6/mmm (quoted by Colinet and Tedenac, Crystals, 2015).", "The measured magnetic order is antiferromagnetic, slightly canted, with weak ferromagnetism, by neutron diffraction and NMR (quoted by Ge et al., arXiv:2310.11669, 2023).", "The measured ordered moment of its Mn atoms is 2.6 μB, by neutron diffraction (Legrand and Neov, Solid State Communications, 1972).", "The measured Néel temperature is 760 K (quoted by Ge et al., arXiv:2310.11669, 2023).", "The measured direction of the moments is in the basal plane, but tilted about 5° out of it, below 157 K, by neutron diffraction and NMR (quoted by Ge et al., arXiv:2310.11669, 2023).", "The measured bulk modulus is 169.9 GPa, with its pressure derivative fixed at 4, by x-ray diffraction under pressure (Meng et al., Chinese Physics B, 2014).", "The measured melting point is 2100 K (quoted by Bauer et al., arXiv:2111.09764, 2021).", "A measured enthalpy of formation is usually for about 298 K, and from the elements in their standard states. It includes zero-point motion and the heat that the compound and its elements take up from 0 K, which a calculated formation energy leaves out.", "A real order can be non-collinear, or repeat over a longer distance than any of the few arrangements that are calculated.", "An ordered moment that is measured by neutrons includes the orbital part, and in an antiferromagnet is lowered by zero-point fluctuations of the spins, while a calculated one is the spin within a sphere.", "Measured: Sommerfeld coefficient 0.933 mJ/(K²·mol of atoms).", "Measured: band gap 0 eV (a metal, no gap).", "Measured: density 5.3 g/cm³ (hexagonal, 298 K).", "Measured: formation enthalpy -94.1 kJ/mol (hexagonal, 298.15 K).", "Measured: formation enthalpy -94.2 kJ/mol (298 K).", "Measured: saturation moment per atom 0.19 μB (per Mn atom, corrected for Mn3B4 impurity).", "Measured: saturation moment per atom 0.0833 μB (AlB2 type, bulk magnetic measurements).", "Measured: volume 7.93 Å³/atom (diffraction).", "Measured: volume 7.92 Å³/atom (diffraction)."], "structure": {"cell": {"a": 3.005, "c": 3.021}, "sites": [["Mn", "1a", 0, 0, 0], ["B", "2d", "1/3", "2/3", 0.5]], "relaxed_in": "r²SCAN", "before_relaxation": {"source": "a measured one from the Crystallography Open Database", "space_group": "P6/mmm", "cell": {"a": 3.007, "c": 3.037}, "sites": [["Mn", "1a", 0, 0, 0], ["B", "2d", "1/3", "2/3", 0.5]]}}, "notes_on_the_results": {"notes": ["Another structure of this formula, one built by analogy with a form of TcB₂, in space group P6_3/mmc, lies 104 meV per atom above the crystal.", "The relaxed crystal is itself among the listed phases, one from the Materials Project, and the Materials Project or the COD lists a sample in its space group.", "It has no gap, as the valence and conduction bands overlap, by at least 0.59 eV."]}, "run_times": {"relaxation_and_ground_state": ["r²SCAN single point, 14 runs: from 2 s (3 atoms, 13×13×13 k-mesh, light settings) to 17 s (6 atoms, 2,048 k-points, spin-polarised) on 4 vCPUs, summing to 2.3 min.", "r²SCAN single point, 3 runs (12 atoms, spin-polarised, light settings): from 12 s (624 k-points) to 21 s (768 k-points) on 16 vCPUs (AMD EPYC), summing to 46 s.", "r²SCAN relaxation, 2 runs (spin-polarised): 41 s (6 atoms, 882 k-points, 6 steps) and 50 s (3 atoms, 1,911 k-points, 10 steps) on 4 vCPUs (Intel Xeon).", "r²SCAN relaxation, 3 runs (spin-polarised): from 22 s (3 atoms, 22×22×22 k-mesh, 6 steps) to 34 s (6 atoms, 792 k-points, 8 steps) on 16 vCPUs, summing to 90 s.", "r²SCAN single point with band energies, 2 runs (6 atoms, 2,048 k-points, spin-polarised): 7 s (bands at 330 k-points) and 20 s (bands at 1,046 k-points) on 16 vCPUs (Intel Xeon).", "r²SCAN single point with band energies, 2 runs (6 atoms, 2,048 k-points, spin-polarised): 20 s (bands at 38 k-points) and 20 s (bands at 40 k-points) on 4 vCPUs (Intel Xeon).", "Together these used 61 vCPU-minutes."]}}